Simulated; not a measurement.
{"formula": "CrP4", "space_group": "C2/c", "property": "sound speeds, the Debye temperature, and rough estimates of the thermal conductivity", "method": {"name": "Christoffel's equation for sound, starting from the crystal as relaxed in vdW-DF-cx", "program": "VASP 6.6.1", "run_in": "vdW-DF-cx", "by_quantity": ["Debye temperature, longitudinal speed of sound, transverse speed of sound: vdW-DF-cx, from the elastic constants"], "in_general": "The elastic constants, from strained cells in the ground state's own method, give the speeds and the Debye temperature. Cahill's model gives the conductivity of a glass, and Slack's formula a rough one for the crystal, with no scattering calculated and the anharmonicity guessed from Poisson's ratio. In our test on 51 measured crystals, with r²SCAN's elastic constants, Slack's was typically off by a factor of 2.6, either way. The ground state's own program gives the stresses. Our own scripts fit the elastic constants to them, and apply the published formulas."}, "values": {"longitudinal_sound_speed_of_a_polycrystal_in_km/s": 8.35, "shear_sound_speed_of_a_polycrystal_in_km/s": 5.18, "Debye_mean_of_the_sound_speeds_in_km/s": 5.63, "highest_sound_speed_in_any_direction_in_km/s": 9.63, "lowest_sound_speed_in_any_direction_in_km/s": 4.2, "acoustic_impedance_of_a_polycrystal_in_MRayl": 33.3, "Debye_temperature_from_the_elastic_constants_in_K": 684, "least_lattice_thermal_conductivity_at_300_K_by_Cahill's_model_in_W/(m_K)": 1.32, "lattice_thermal_conductivity_at_300_K_by_Slack's_formula_in_W/(m_K)": null}, "structure": {"cell": {"a": 5.174, "b": 10.684, "c": 5.651, "beta": 110.18}, "sites": [["Cr", "4e", 0, 0.0588, 0.25], ["P", "8f", 0.227, 0.2835, 0.8081], ["P", "8f", 0.2281, 0.4099, 0.3248]], "relaxed_in": "vdW-DF-cx", "starting_structure": "a calculated one from the Materials Project"}, "notes_on_the_results": {"notes": ["Sound, from the elastic constants by VASP's vdW-DF-cx: in a polycrystal 8.35 km/s lengthwise and 5.18 in shear, from a bulk modulus of 135 GPa, a shear modulus of 107 GPa and a density of 3.98 g/cm³. Its acoustic impedance is 33.3 MRayl.", "The three waves' speeds in km/s are 9.11, 6.37 and 4.64 along a; 8.77, 6.37 and 4.20 along b; 7.61, 5.02 and 4.55 along c. Over all directions they range from 4.20 to 9.63.", "Debye temperature: 684 K, from a mean speed of 5.63 km/s, which is over the single crystal's directions and weights the slowest waves most.", "Cahill's model gives 1.32 W/(m K) at 300 K for the conductivity that its lattice would have as a glass, which is roughly the least that it could have.", "In vdW-DF-cx it is a metal, whose electrons carry and scatter heat, so Slack's estimate is left out."]}, "run_times": {"this_calculation": ["The learned potential PET-OMat, finite-difference Hessian to precondition DFT's relaxation, 8 runs (10 atoms): 11 to 12 s each on 4 vCPUs (AMD EPYC), summing to 92 s.", "VASP, vdW-DF-cx relaxation in a fixed cell for the elastic constants, 8 runs (10 atoms, 1,210 k-points): from 9.1 min (4 steps) to 38 min (6 steps) on 16 vCPUs, summing to 3.0 h.", "Together these used 47 vCPU-hours."]}}